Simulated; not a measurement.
{"formula": "C2H4N4O2S2", "space_group": "P2_1/c", "property": "spin–orbit splittings at the band edges", "method": {"name": "r²SCAN with spin–orbit coupling", "program": "dft", "known_error": "In our tests on 11 semiconductors with no atom heavier than tellurium, r²SCAN's split-off energies were typically 5% under the measured ones (in Carrier and Wei, arXiv:cond-mat/0403409), while its gaps are usually too narrow, and its spin splittings have had only one test against measurement (Sakano et al., arXiv:1205.3005)."}, "notes": ["The bands, and so the gap, were made self-consistent with spin–orbit coupling, with no atom moved.", "The crystal has an inversion, which with time reversal keeps every level twofold, so no band's spins are split.", "Coordinates of k are in the reciprocal axes of the conventional cell.", "The remaining notes are on the crystal's structure and ground state.", "In a crystal of molecules, the gap in r²SCAN+rVV10 was typically 35 to 45% narrower than by G₀W₀ in our tests."], "values": {"r²SCAN_gap_without_the_coupling_eV": 3.38, "r²SCAN_gap_with_the_coupling_eV": 3.38, "valence_top_at": "near k = (0.33, 0, 0)", "conduction_bottom_at": "Γ", "valence_spin_splitting_meV": 0, "valence_spin_splitting_coefficient_α_eV_Å": 0, "conduction_spin_splitting_meV": 0, "conduction_spin_splitting_coefficient_α_eV_Å": 0}, "structure": {"cell": {"a": 7.212, "b": 10.693, "c": 10.507, "beta": 129.4}, "sites": [["C", "4e", 0.0166, 0.2063, 0.1475], ["C", "4e", 0.259, 0.1385, 0.6555], ["H", "4e", 0.0583, 0.6222, 0.2179], ["H", "4e", 0.2239, 0.5686, 0.4221], ["H", "4e", 0.2041, 0.6287, 0.6759], ["H", "4e", 0.3438, 0.5893, 0.8841], ["O", "4e", 0.3271, 0.5643, 0.0581], ["O", "4e", 0.4574, 0.0286, 0.1424], ["N", "4e", 0.0174, 0.7162, 0.492], ["N", "4e", 0.1095, 0.6309, 0.3324], ["N", "4e", 0.1192, 0.1941, 0.5142], ["N", "4e", 0.3196, 0.5721, 0.7791], ["S", "4e", 0.2361, 0.192, 0.8008], ["S", "4e", 0.458, 0.017, 0.6996]], "relaxed_in": "r²SCAN+rVV10", "starting_structure": "a measured one from the Crystallography Open Database"}, "ground_state": {"method": "r²SCAN+rVV10", "program": "dft", "energy_above_hull_meV_per_atom": 251, "magnetic_order": "none"}, "notes_on_the_results": {"notes": ["Without the coupling, neither edge is a threefold level that lies clear of the other bands, so no split-off energy is given."]}, "run_times": {"this_property": ["r²SCAN single point, 2 runs (56 atoms): 17 s (16 k-points) and 19 s (60 k-points) on 16 vCPUs (Intel Xeon).", "r²SCAN single point with band energies, 2 runs (56 atoms, 16 k-points): 24 s (bands at 68 k-points) and 24 s (bands at 15 k-points) on 16 vCPUs (Intel Xeon).", "r²SCAN+SOC single point with band energies (56 atoms, 16 k-points, with a search for the band edges over many further k-points): 36 s on 16 vCPUs (Intel Xeon).", "Together these used 32 vCPU-minutes."]}}